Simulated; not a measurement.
{"material": "amorphous SiO₂/largely crystalline HfO₂ with an oxide layer of 75% Dy and 25% Tl", "family": "dipole layers between amorphous silica and largely crystalline hafnia", "design": {"dopant": "Tl", "codopant": "Dy", "share": 75}, "added_cations_1e14_per_cm2": {"Dy": 5.44, "Tl": 1.81}, "method": "Learned potentials made this structure. NEP89 quenched the two films, and PET-MAD relaxed them, and then, with every mass set to 25 u, melted the middle of the stack at 5000 K, held it at 3200 K for 4.5 ps, cooled it to 1400 K in 9 ps and then to 100 K, and relaxed it. r²SCAN in our DFT code at 500 eV (PAW, Γ point, dipole correction) then relaxed it for up to 12 steps, towards 0.12 eV/Å. Atoms tagged 0 stayed where the potentials put them, and those tagged 2 moved as one body. The undoped stacks' and crystalline oxides' values were calculated beforehand in our DFT code, with the same PAW files. A threshold shift is the vacuum step of a blank, which is the same stack with a layer of HfO₂, less this stack's. The learned potential is poor for open 4f shells, so it melted Y in place of Dy, and only the DFT relaxation tells the two apart. There Dy is trivalent, with its 4f electrons held in the core, so their levels are left out of the gap.", "check_against_measurements": "This method missed its check: for six elements, differences between mean shifts were 0.32 V off, where 0.25 was allowed and predicting no change gives 0.44. That supports a large change's direction, and not its size. The other quantities are unchecked. Measured with Dy alone, in other stacks: about −0.25 V from a 1 nm cap, of which an unknown share reached the interface (Van Elshocht et al., Journal of Vacuum Science and Technology B 27, 209, 2009). No measured shift was compared for Tl.", "limits": "There is no silicon channel, gate metal or fixed charge, and the layer was put at the interface by hand. The potentials have no explicit long-range electrostatics. PET-MAD's energies favour large dipoles more than r²SCAN's do, so it probably exaggerates differences between layers. The slab's free faces can set its gap. The melt's height is fixed by an assumed volume for each oxide, which the added thickness mostly repeats.", "note": "This is one small glass. Its step scatters from glass to glass by 0.6 to 1.2 V, depending on the layer, so only the mean of many is a prediction. A state's shares are as our DFT code divides it among the atoms, and another division would give other shares.", "caution": "Some of these results are doubtful; see the notes after them.", "zero_of_the_shifts": "The blank only adds HfO₂ to HfO₂, which should shift nothing, yet its vacuum step lies 0.26 ± 0.05 V from that of the stack with no layer, for an unknown cause. So the zero of these shifts is unsure by about that much, and those from the blank were mostly more negative than the measured ones.", "threshold_shift_of_all_cells_V": {"mean": -0.504, "standard_error": 0.078, "cells": 124, "mean_from_the_stack_with_no_layer": -0.222}, "r2SCAN": {"vacuum_step_hafnia_less_silica_eV": -2.107, "slab_gap_eV": 3.465, "highest_filled_state_shares": {"Si": 0.02, "O": 0.65, "Hf": 0.01, "Tl": 0.3, "Dy": 0.02}, "lowest_empty_state_shares": {"Si": 0.0, "O": 0.41, "Hf": 0.59, "Tl": 0.0, "Dy": 0.0}, "threshold_shift_V": 0.025, "largest_force_left_eV_per_angstrom": 0.059, "dopants": {"Dy": {"effective_coordination_number": 4.71, "oxygen_bond_angstrom": 2.232, "share_of_its_oxygens_on_Si": 0.58, "share_of_its_oxygens_on_Hf": 0.54}, "Tl": {"effective_coordination_number": 2.66, "oxygen_bond_angstrom": 2.507, "share_of_its_oxygens_on_Si": 0.67, "share_of_its_oxygens_on_Hf": 0.17}}, "Si_O_Si_bridges": 39, "oxygens_on_one_Si": 18, "O_O_bonds": 0}, "structure_from_the_learned_potentials": {"cell_angstrom": [10.5, 10.5, 29.0], "elements": "Si Si Si O O Si O Si O O O O O Si O Si O Si O O O Si O O Si O O O O O Si Si Si O Si Si O Si O O O O Si O Si O O O O O Si Si O O O Si Si O O O Si O O Si O O O O O O O O Hf O O O Hf O O O O O O O O O O O Hf Hf O O O O Hf O Hf Hf Hf Hf Hf O O O O Hf O Hf O Hf Hf O O O O Hf O O Hf O Hf Hf Hf O O Hf Hf O Hf Hf O O O O Hf O O O O O O O O O O O O O Tl O Tl O Dy Dy O Dy O O Dy Dy Dy O", "tags": "100000100111101010100010000011111100110000011010001111111110111101101000122212212212222111111221112121211212122211211122211221112212212111221221111111111111111111", "positions_angstrom": [[5.016, 4.451, 15.173], [4.351, 6.326, 8.677], [2.448, 8.462, 7.828], [2.838, 4.144, 5.988], [7.627, 9.33, 5.13], [5.653, 1.527, 7.578], [5.328, 9.209, 9.945], [7.677, 0.293, 5.825], [6.146, 0.677, 6.258], [3.072, 5.382, 12.543], [6.315, 7.812, 11.864], [4.0, 6.167, 10.253], [9.253, 7.961, 16.42], [7.079, 5.138, 5.931], [7.739, 9.863, 11.1], [1.261, 4.443, 6.238], [10.192, 3.287, 9.982], [0.442, 7.311, 6.179], [3.264, 0.224, 10.692], [1.574, 8.473, 6.445], [0.241, 3.421, 5.437], [9.214, 2.897, 5.753], [1.55, 2.874, 14.908], [8.537, 1.519, 5.094], [8.112, 7.9, 5.761], [5.745, 7.101, 8.519], [7.882, 7.853, 7.382], [10.353, 6.924, 7.63], [8.668, 6.723, 12.475], [10.119, 0.622, 11.466], [0.083, 7.492, 9.176], [9.21, 10.181, 10.487], [7.44, 6.541, 11.517], [0.133, 6.029, 9.919], [7.291, 6.694, 8.371], [4.309, 4.074, 6.667], [5.372, 10.336, 12.244], [6.235, 9.35, 11.284], [3.362, 9.729, 8.176], [4.557, 2.524, 6.979], [8.149, 4.062, 5.369], [8.451, 0.153, 7.243], [8.473, 1.536, 8.111], [9.718, 8.729, 9.882], [4.172, 10.25, 9.47], [7.405, 5.312, 7.522], [1.509, 8.257, 9.128], [3.285, 7.091, 7.743], [7.002, 2.208, 8.181], [9.685, 7.836, 5.326], [3.649, 10.227, 12.239], [9.839, 2.342, 11.355], [7.844, 6.617, 9.888], [0.422, 2.874, 12.423], [4.256, 3.497, 11.19], [8.584, 9.426, 16.268], [6.561, 2.63, 16.842], [8.99, 0.925, 9.464], [9.336, 0.297, 16.052], [4.376, 4.826, 8.101], [3.389, 4.855, 11.035], [6.475, 5.289, 11.833], [2.055, 4.346, 10.265], [0.656, 4.499, 9.474], [0.984, 4.418, 7.858], [5.014, 0.975, 8.912], [6.128, 1.315, 16.055], [9.368, 2.627, 7.351], [3.189, 8.694, 12.27], [7.318, 6.586, 5.196], [1.026, 5.926, 5.6], [5.529, 4.662, 5.741], [1.445, 9.792, 19.816], [3.91, 6.299, 22.083], [6.397, 1.053, 23.842], [3.91, 9.798, 22.085], [6.781, 2.753, 19.842], [6.439, 6.299, 21.886], [1.192, 6.295, 21.907], [5.668, 5.908, 18.154], [6.396, 4.55, 23.84], [3.598, 1.045, 23.903], [5.296, 1.125, 20.253], [8.837, 8.047, 23.906], [1.152, 4.546, 23.863], [6.397, 8.056, 23.836], [9.166, 2.792, 22.091], [8.161, 6.266, 18.133], [6.761, 9.781, 19.683], [4.061, 8.133, 18.496], [8.01, 9.576, 17.893], [0.096, 4.511, 20.22], [5.336, 8.057, 20.072], [6.439, 9.806, 21.882], [2.449, 6.296, 23.486], [5.407, 10.149, 18.175], [1.571, 6.321, 19.854], [9.464, 4.618, 18.322], [10.284, 1.044, 22.386], [5.542, 9.776, 15.866], [7.69, 9.797, 23.47], [2.608, 8.091, 20.034], [1.193, 9.797, 21.905], [0.144, 9.621, 18.322], [2.636, 4.547, 19.941], [2.448, 2.795, 23.486], [3.043, 6.358, 18.235], [10.281, 4.544, 22.388], [7.298, 9.064, 15.321], [7.69, 6.297, 23.473], [2.448, 9.796, 23.487], [9.166, 9.795, 22.089], [0.101, 8.015, 20.299], [0.116, 1.074, 20.209], [6.441, 2.795, 21.883], [1.429, 2.802, 19.84], [7.926, 2.753, 17.752], [7.897, 4.427, 19.854], [7.689, 2.793, 23.472], [3.597, 8.046, 23.902], [5.028, 4.549, 22.367], [4.119, 4.596, 18.492], [6.812, 6.192, 19.768], [1.194, 2.79, 21.904], [3.912, 2.798, 22.087], [9.457, 7.948, 18.555], [3.982, 1.084, 18.698], [0.242, 2.882, 18.183], [5.027, 8.05, 22.364], [5.029, 1.048, 22.366], [5.331, 4.471, 20.221], [1.153, 8.048, 23.863], [8.836, 4.543, 23.904], [2.938, 9.86, 18.204], [10.282, 8.046, 22.388], [7.87, 8.037, 19.922], [4.551, 8.934, 14.536], [2.888, 2.777, 18.182], [1.153, 1.048, 23.863], [8.839, 1.043, 23.905], [7.825, 1.013, 19.799], [9.167, 6.296, 22.094], [3.596, 4.548, 23.901], [2.608, 1.053, 20.113], [5.474, 2.76, 18.154], [9.942, 4.643, 16.44], [5.332, 8.037, 16.9], [5.428, 5.975, 14.774], [0.279, 6.842, 13.264], [6.439, 4.019, 15.992], [9.484, 2.64, 14.511], [8.284, 2.602, 11.759], [4.403, 7.19, 13.079], [6.916, 6.693, 16.28], [4.826, 3.448, 13.946], [6.202, 3.24, 12.115], [3.13, 0.837, 13.233], [3.853, 4.458, 16.331], [1.542, 3.97, 16.519], [9.46, 1.013, 18.202], [2.536, 2.84, 13.037], [0.237, 6.3, 18.363]]}, "structure_after_r2SCAN": {"cell_angstrom": [10.5, 10.5, 29.0], "elements": "Si Si Si O O Si O Si O O O O O Si O Si O Si O O O Si O O Si O O O O O Si Si Si O Si Si O Si O O O O Si O Si O O O O O Si Si O O O Si Si O O O Si O O Si O O O O O O O O Hf O O O Hf O O O O O O O O O O O Hf Hf O O O O Hf O Hf Hf Hf Hf Hf O O O O Hf O Hf O Hf Hf O O O O Hf O O Hf O Hf Hf Hf O O Hf Hf O Hf Hf O O O O Hf O O O O O O O O O O O O O Tl O Tl O Dy Dy O Dy O O Dy Dy Dy O", "tags": "100000100111101010100010000011111100110000011010001111111110111101101000122212212212222111111221112121211212122211211122211221112212212111221221111111111111111111", "positions_angstrom": [[5.477, 3.939, 15.272], [4.351, 6.326, 8.677], [2.448, 8.462, 7.828], [2.838, 4.144, 5.988], [7.627, 9.33, 5.13], [5.653, 1.527, 7.578], [5.526, 9.245, 9.881], [7.677, 0.293, 5.825], [6.146, 0.677, 6.258], [3.334, 5.156, 12.583], [6.505, 7.776, 11.81], [4.09, 6.096, 10.27], [9.838, 7.346, 16.575], [7.079, 5.138, 5.931], [7.861, 9.901, 11.186], [1.261, 4.443, 6.238], [10.315, 3.286, 10.027], [0.442, 7.311, 6.179], [3.354, -0.036, 10.739], [1.574, 8.473, 6.445], [0.241, 3.421, 5.437], [9.214, 2.897, 5.753], [1.978, 2.498, 14.92], [8.537, 1.519, 5.094], [8.112, 7.9, 5.761], [5.745, 7.101, 8.519], [7.882, 7.853, 7.382], [10.353, 6.924, 7.63], [8.84, 6.585, 12.39], [10.264, 0.633, 11.402], [0.104, 7.483, 9.173], [9.289, 10.202, 10.476], [7.571, 6.49, 11.485], [0.221, 6.023, 9.926], [7.291, 6.694, 8.371], [4.309, 4.074, 6.667], [5.482, 10.234, 12.259], [6.372, 9.32, 11.269], [3.362, 9.729, 8.176], [4.557, 2.524, 6.979], [8.149, 4.062, 5.369], [8.451, 0.153, 7.243], [8.473, 1.536, 8.111], [9.729, 8.729, 9.859], [4.257, 10.185, 9.453], [7.405, 5.312, 7.522], [1.522, 8.254, 9.132], [3.285, 7.091, 7.743], [7.002, 2.208, 8.181], [9.685, 7.836, 5.326], [3.798, 9.958, 12.27], [10.031, 2.347, 11.396], [7.903, 6.552, 9.855], [0.678, 2.805, 12.441], [4.418, 3.37, 11.118], [9.128, 8.787, 16.428], [7.061, 2.05, 16.962], [8.979, 0.937, 9.47], [9.834, -0.32, 16.209], [4.376, 4.826, 8.101], [3.535, 4.735, 11.022], [6.523, 5.304, 11.889], [2.164, 4.331, 10.256], [0.755, 4.497, 9.479], [0.984, 4.418, 7.858], [4.981, 0.991, 8.911], [6.596, 0.725, 16.207], [9.368, 2.627, 7.351], [3.539, 8.383, 12.356], [7.318, 6.586, 5.196], [1.026, 5.926, 5.6], [5.529, 4.662, 5.741], [2.038, 9.152, 19.956], [4.543, 5.65, 22.236], [7.03, 0.404, 23.995], [4.543, 9.15, 22.238], [7.358, 2.123, 19.975], [7.072, 5.651, 22.038], [1.825, 5.646, 22.059], [6.161, 5.384, 18.33], [7.029, 3.902, 23.992], [4.23, 0.397, 24.056], [5.891, 0.505, 20.403], [9.47, 7.398, 24.058], [1.784, 3.897, 24.015], [7.03, 7.407, 23.988], [9.799, 2.144, 22.244], [8.686, 5.638, 18.264], [7.357, 9.148, 19.838], [4.638, 7.458, 18.67], [8.581, 8.919, 18.063], [0.69, 3.868, 20.376], [5.94, 7.413, 20.24], [7.072, 9.158, 22.034], [3.081, 5.648, 23.639], [6.0, 9.501, 18.356], [2.133, 5.672, 19.996], [10.005, 3.99, 18.446], [10.917, 0.395, 22.538], [6.046, 9.199, 15.994], [8.322, 9.149, 23.623], [3.194, 7.444, 20.201], [1.826, 9.149, 22.058], [0.71, 8.994, 18.487], [3.223, 3.895, 20.107], [3.081, 2.146, 23.638], [3.571, 5.714, 18.408], [10.914, 3.895, 22.541], [7.8, 8.395, 15.548], [8.322, 5.648, 23.625], [3.081, 9.148, 23.639], [9.799, 9.146, 22.242], [0.696, 7.36, 20.442], [0.715, 0.434, 20.356], [7.074, 2.147, 22.036], [2.003, 2.157, 19.974], [8.446, 2.142, 17.846], [8.471, 3.789, 19.995], [8.322, 2.145, 23.624], [4.23, 7.398, 24.055], [5.661, 3.9, 22.519], [4.663, 3.967, 18.648], [7.385, 5.571, 19.914], [1.827, 2.142, 22.056], [4.545, 2.149, 22.24], [10.032, 7.305, 18.688], [4.564, 0.441, 18.855], [0.792, 2.25, 18.326], [5.66, 7.402, 22.517], [5.662, 0.4, 22.518], [5.92, 3.842, 20.361], [1.786, 7.399, 24.016], [9.468, 3.895, 24.056], [3.525, 9.214, 18.381], [10.915, 7.398, 22.541], [8.47, 7.397, 20.087], [5.103, 8.5, 14.571], [3.444, 2.129, 18.326], [1.786, 0.399, 24.016], [9.472, 0.394, 24.057], [8.416, 0.39, 19.92], [9.8, 5.647, 22.246], [4.228, 3.899, 24.054], [3.208, 0.415, 20.274], [6.021, 2.167, 18.3], [10.454, 4.004, 16.579], [5.72, 7.45, 16.962], [5.896, 5.466, 14.909], [0.519, 6.274, 13.018], [6.889, 3.425, 16.086], [9.946, 2.084, 14.597], [8.498, 2.636, 11.856], [4.796, 6.848, 13.092], [7.355, 6.141, 16.424], [5.204, 3.067, 13.954], [6.397, 3.191, 12.055], [3.169, 0.512, 13.262], [4.36, 3.873, 16.472], [2.063, 3.373, 16.662], [10.018, 0.386, 18.326], [2.801, 2.56, 12.987], [0.789, 5.647, 18.506]]}, "notes_on_the_results": {"known_limit": "Where our DFT code holds a lanthanide's 4f shell in the core, it uses pslibrary's PAW files with an added f projector. That projector was set by agreement with VASP, so a repeat in VASP isn't wholly independent. "}, "run_times": ["melt and quench of 2 cells with the learned potential PET-MAD, 64 runs (162 atoms): 2,609 to 7,715 s each on 4 vCPUs (AMD EPYC, Intel Xeon).", "r²SCAN relaxation in our DFT code, 124 runs (162 atoms): 99 to 851 s each on 16 vCPUs (AMD EPYC, Intel Xeon).", "HSE06 single point in our DFT code, 4 runs (162 atoms): 441 to 795 s each on 16 vCPUs (AMD EPYC, Intel Xeon)."]}